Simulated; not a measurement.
{"formula": "CaMgGe2O6", "space_group": "C2/c", "property": "point defect", "of": {"defect": "N on O's site", "site": ["O", "8f", 0.1411, 0.0286, 0.0144]}, "method": {"name": "r²SCAN supercell at one k-point, searched from several starting structures in PBEsol, corrected for its size, and set against HSE06's band edges", "program": "VASP 6.6.1, with our DFT code for the band edges and the permittivity, and pydefect 0.10.1 for the correction", "known_error": "Twenty-four acceptors' levels were 0.26 eV from measured ones on average, and mostly too deep; formation energies were 0.5 eV off for Schottky and Frenkel pairs, nearly all in halides, and a like calculation of neutral oxygen vacancies was 0.8 eV off."}, "notes": ["The remaining notes are on the crystal's structure and ground state.", "The gap in r²SCAN is typically 20 to 30% too narrow, by our tests."], "caution": "Some of these results are doubtful; see the notes after them.", "values": {"host_band_gap_eV": 5.17, "stable_charges": [3, 1, 0, -1], "transition_levels": [{"charges": "+3/+1", "above_valence_band_eV": 0.68, "below_conduction_band_eV": 4.5}, {"charges": "+1/0", "above_valence_band_eV": 1.61, "below_conduction_band_eV": 3.56}, {"charges": "0/-1", "above_valence_band_eV": 2.11, "below_conduction_band_eV": 3.07}], "formation_energy_with_fermi_level_at_valence_band_top_eV": {"+3": -0.18, "+2": 0.71, "+1": 1.17, "0": 2.78, "-1": 4.89}, "formation_energy_with_fermi_level_in_mid_gap_eV": 2.3, "growth_for_these_energies": {"favours_the_defect": "most", "chemical_potentials_from_elements_at_0_K_eV": {"N": -1.03, "O": -2.92}, "in_equilibrium_with": ["elemental Ge", "N₂ gas at 1000 K and 1 bar", "solid Mg₂GeO₄ from the Materials Project", "solid Ca₂GeO₄ from the Materials Project"]}, "unpaired_electrons": {"+3": 0, "+1": 0, "0": 1, "-1": 0}, "capture_of_a_carrier": {"charge_before": 0, "captures": "electron", "zero_phonon_line_eV": 3.07, "relaxation_energy_eV": 1.42, "mean_phonon_energy_meV": 56, "huang_rhys_factor": 25.6, "classical_barrier_to_nonradiative_capture_eV": 0.47, "emission_peak_if_radiative_eV": 1.64, "emission_width_at_300_K_eV": 0.74}}, "structure": {"cell": {"a": 10.124, "b": 8.95, "c": 5.432, "beta": 105.28}, "sites": [["Ca", "4e", 0, 0.1949, 0.25], ["Mg", "4e", 0, 0.5886, 0.25], ["Ge", "8f", 0.2156, 0.0991, 0.7727], ["O", "8f", 0.1081, 0.4089, 0.1333], ["O", "8f", 0.1355, 0.2633, 0.6591], ["O", "8f", 0.1411, 0.0286, 0.0144]], "relaxed_in": "r²SCAN", "starting_structure": "a calculated one from the Materials Cloud three-dimensional crystals database, as copied in the data set Massive Atomic Diversity"}, "ground_state": {"method": "r²SCAN", "program": "our DFT code", "energy_above_hull_meV_per_atom": 0, "magnetic_order": "none"}, "notes_on_the_results": {"notes": ["Charges from +3 to −1 were calculated, in a supercell of 80 atoms whose images lie 10.1 Å apart. There, at one mean-value k-point, away from Γ, VASP relaxed 16 defect structures with PBEsol, and then, with r²SCAN, the best at each charge that the defect held. A relaxation stops, often at its first step in the second functional, once it is predicted to gain under 4 meV more in the first or 8 meV in the second, and that gain is counted. One that runs out of steps may have up to 50 meV left. The size correction (after Kumagai and Oba) uses a static permittivity of 8.4 to 9.5 by axis. Of three sites it is on the one that is lowest at a charge of −1, by 1.18 and 1.18 eV in PBEsol. Its other charges were started only there, and on another site its levels may differ.", "Aligned by the mean electrostatic potential, HSE06's valence-band top lies 0.80 eV below r²SCAN's, and its conduction-band bottom 0.31 eV above r²SCAN's, whose gap is 4.07 eV with the supercell's settings. Unless it is said below, a deep level stays put while those edges move, so its depth changes by that edge's shift.", "The level (+3/+1) takes more than one electron at once (negative U), and there the charge +2 lies 0.21 eV higher.", "At a charge of −1, it has 2 Ge at 1.79 Å and 2 Ca at 2.44 to 2.55 Å, where O had 2 Ge at 1.80 Å and 2 Ca at 2.62 to 2.65 Å. At a charge of 0, with one unpaired electron and 73% of the atoms' spin on one N, it has 2 Ge at 1.86 Å and 1 Ca at 2.48 Å, where O had 2 Ge at 1.80 Å and 2 Ca at 2.62 to 2.65 Å (of which 1 Ca is now 3.03 Å away), and lies 0.3 Å off the site. At a charge of +1, it has 1 O at 1.51 Å, 2 Ge at 1.92 Å and 1 Ca at 2.53 Å, where O had 2 Ge at 1.80 Å and 2 Ca at 2.62 to 2.65 Å (of which 1 Ca is now 3.64 Å away), and lies 0.9 Å off the site, and one O atom has moved 0.7 Å towards the defect's site. At a charge of +3, it has 2 O at 1.42 to 1.48 Å, where O had 2 Ge at 1.80 Å and 2 Ca at 2.62 to 2.65 Å (of which 2 Ca are now 3.12 to 3.80 Å away and 2 Ge are now 2.02 to 2.52 Å away), and lies 1.2 Å off the site, and one Ge atom has moved 1.0 Å away from the defect's site.", "At a charge of 0 the defect can capture an electron from the conduction-band bottom, which frees 3.07 eV. The atoms then move, by 3.0 amu^½ Å in mass-weighted distance, and give 1.42 eV to phonons, so the emission peaks at 1.64 eV. Of that relaxation, 0.40 eV is the correction for the cell's size, mostly for the ions' polarisation beyond it. The motion and its forces are only those within the cell. By the forces that set off that motion, the phonons' mean energy is 56 meV, and so the Huang–Rhys factor is 26. That makes the band 0.66 eV wide at half its height in the cold, and 0.74 eV at 300 K. The two states' parabolas cross 0.47 eV up, which is the classical barrier to capture without light. Any error in HSE06's gap passes into these energies. Stiff modes rule the phonons' mean energy, so the Huang–Rhys factor is a lower bound. In our tests in GaN, this method's emission peaks were 0.15 to 0.9 eV too low.", "N₂ and O₂ are taken as no richer than at 1000 K and 1 bar, and all else is at 0 K. With the Fermi level less than 0.06 eV above the valence-band top, or less than 0.29 eV below the conduction-band bottom, its energy is below zero, so it would form until it had pushed the Fermi level back.", "The size correction reaches 1.6 eV, so the energy at a charge of +3 is less sure. The level (+3/+1) lies inside r²SCAN's own valence band, and would leave the gap if it moved with that edge to HSE06's. By this method, the last hole at a charge of +3 is bound hardly more deeply, if at all, than one that traps itself in the perfect crystal, which gains 0.79 eV with its self-interaction avoided. So it may belong or pass to the host, and that charge may not be stable. Only the nearest neighbours are listed, so longer bonds may be left out. HSE06 often makes so wide a gap too narrow, by a few tenths of an eV or, in the widest, by over 2 eV, so levels may lie further from one edge or both than is given, and one just inside the true gap may be missed. The edges' error also passes into the formation energies of charged states, and of those with a shallow or localised carrier."]}, "run_times": {"this_property": ["Our DFT code, r²SCAN single point (20 atoms, 48 k-points): 13 s on 4 vCPUs (AMD EPYC).", "Our DFT code, HSE06 single point with band energies (20 atoms, 30 k-points, bands at 1 k-point): 58 s on 16 vCPUs (AMD EPYC).", "Our DFT code, r²SCAN single point with band energies (20 atoms, 90 k-points, bands at 4 k-points): 18 s on 4 vCPUs (AMD EPYC).", "Our DFT code, r²SCAN DFPT Γ-point phonons, permittivity and Born charges with their ground state (20 atoms, 48 k-points, further k-points of its own for the field's response): 53 s on 16 vCPUs (Intel Xeon).", "pydefect, finite-size charge corrections, 19 runs: 1 to 3 s each on 4 vCPUs (AMD EPYC), summing to 38 s.", "Its runs, timed or not, include those on the perfect crystal, and any on an element, but not those behind its hull of competing phases."]}}